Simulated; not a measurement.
{"formula": "Fe3Pt", "space_group": "I4/mmm", "property": "magnetocrystalline anisotropy and orbital moments", "method": {"name": "r²SCAN with spin–orbit coupling, in the projected form, by second variation, summed by tetrahedra", "program": "dft", "known_error": "On 20 ferromagnetic metals in our tests, given their measured structures and orders, it had the measured easy direction for 16 and the anisotropy constant within a factor of two for 10, but another order can reverse its sign. r²SCAN has no unique form for spins that can tilt. On 60 random magnets with small cells, in the DFT code but with smearing, older PAW data and coarser k-meshes, the spin–orbit part in its multicollinear form, which we trust less, differed from the projected form's by a median of 21%, and had the other sign for 6. In the projected form, second variation came within 10% of self-consistent runs for 56 of the 58 of those that had both."}, "notes": ["With so heavy an element, second variation can be a third off a self-consistent result.", "The anisotropy is for 0 K, and includes the dipolar energy. We haven't tested the orbital moments against measurements.", "An element's sites are numbered as they come in the structure.", "The remaining notes are on the crystal's structure and ground state.", "r²SCAN puts the magnetic metals Cr, Fe and Co too low in energy beside many of their compounds, so one that has been made can seem unstable, most of all where that element is among its competing phases.", "r²SCAN can give a metal moments that are too large, or that the real one lacks, and can choose the wrong order."], "caution": "The crystal's structure or ground state is in some doubt; see the notes after the results.", "values": {"anisotropy_constant_MJ_per_m3": -1.05, "anisotropy_energy_meV_per_magnetic_atom": -0.11, "easy_plane_at_right_angles_to": "c", "direction_is_clear_of_the_k_point_error": true, "field_that_turns_it_out_of_the_plane_T": 1.3, "spin_magnetisation_T": 2.06, "orbital_moments_μB": {"spins along c": {"Fe1": 0.084, "Fe2": 0.076, "Pt": 0.101}, "spins along a": {"Fe1": 0.083, "Fe2": 0.075, "Pt": 0.115}}}, "measured": ["Measured on Fe3Pt (Cu3Au (L1_2) type, ordered, Pm-3m): saturation moment per atom 2.2 μB (extrapolated to 0 K, magnetization).", "Measured on Fe3Pt (Cu3Au type, Pm-3m): saturation moment per atom 2.24 μB (0 K, ordered state)."], "structure": {"cell": {"a": 3.618, "c": 8.023}, "sites": [["Fe", "2a", 0, 0, 0], ["Fe", "4d", 0, 0.5, 0.25], ["Pt", "2b", 0, 0, 0.5]], "relaxed_in": "r²SCAN", "starting_structure": "a calculated one from the Open Quantum Materials Database"}, "ground_state": {"method": "r²SCAN", "program": "dft", "energy_above_hull_meV_per_atom": 49, "magnetic_order": "ferromagnetic"}, "notes_on_the_results": {"notes": ["Spin–orbit coupling is added to the collinear state by second variation. In r²SCAN the spin moments within atomic spheres are Fe1 3.15, Fe2 3.05, Pt 0.44 μB. The magnetic atoms are taken to be those of Fe1 and Fe2.", "The spins lie in the plane at right angles to c. Along c they cost 0.115 meV per magnetic atom more, so K = −1.05 MJ/m³, to within about 0.12 from the k-points and how they are summed.", "In meV per magnetic atom, the energy along a less that along c is made of −0.107 from spin–orbit coupling in second variation with smearing, −0.004 from removing the smearing and −0.004 from the dipolar fields between the atoms (without a sample's shape). Half the change in each element's spin–orbit energy is Fe +0.013, Pt −0.109. That splits what two elements cause together equally between them, and would add up to the first part if second order were exact.", "Orbital moments are means over a site's atoms, projected on orthogonalised (Löwdin) atomic orbitals, in second variation, and positive where parallel to the atom's spin.", "As a magnet it has no easy axis, and so no magnetic hardness.", "The dipolar part is summed over the spin density of the run without spin–orbit coupling. It leaves out each atom's field on itself, taking an atom to be all the points that lie nearest to it.", "In its projected form, r²SCAN sees the spin density only along the direction that is being tested, so a tilt of the spins away from that direction has no exchange field.", "The finest k-mesh has 23,328 points. The directions' energies are summed on it by tetrahedra, which have no smearing but converge more slowly with the k-mesh. The density, the spin and orbital moments and the elements' shares have a Gaussian smearing of 0.1 eV. The PAW data and the cutoff, of 627 eV, are the defaults of the DFT code.", "The remaining notes are on the crystal's structure and ground state.", "The crystal lies 49 meV per atom above another structure of this formula, one from Alexandria in space group Pm-3n."]}, "run_times": {"this_property": ["r²SCAN single point (4 atoms, 864 k-points, spin-polarised): 8 s on 4 vCPUs (AMD EPYC).", "NumPy and SciPy, dipolar sum over the spin density: 1 s on 4 vCPUs (AMD EPYC).", "r²SCAN single point with force-theorem magnetic anisotropy, continued from the converged state, 2 runs (4 atoms, 864 k-points, spin-polarised): 63 s (6,912-point k-mesh for the non-self-consistent bands) and 2.2 min (23,328-point k-mesh for the non-self-consistent bands) on 4 vCPUs (AMD EPYC).", "Together these used 14 vCPU-minutes."]}}